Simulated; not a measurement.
{"formula": "La2Pt3Al4Sn", "space_group": "P-4m2", "property": "optical response and colour of a metal", "method": {"name": "r²SCAN", "program": "dft", "known_error": "In our tests on 21 metals, its reflectance near 633 nm missed the measured one by 4 percentage points in the median, but by 19 to 28 in copper, TiN and AuAl₂, and in an earlier test by 38 in VN."}, "notes": ["The spectrum is that of independent particles, without local fields or spin–orbit coupling. The free electrons' damping isn't calculated, but taken as 0.1 eV. The transitions between bands are smeared by 0.1 eV, and their lifetimes, which would smooth peaks and dips, are left out.", "A reflectance is a flat surface's at normal incidence, and the colour is that of its mirror reflection in daylight. They and ε are means over polarisations. The film is free-standing and has that mean ε, and the sunlight is AM1.5G. The sphere is far smaller than the wavelength, and a value for a range is a mean over photon energy.", "r²SCAN misplaces the f levels of La, so the transitions from or to them are unreliable.", "The lowest plasmon is taken as the first energy at which ε₁ rises through zero with an ε₂ under 2, or under 5 if that zero is sharp. The strongest peak of energy loss can lie far higher. Over 8 eV ε₁ often grazes zero, so the plasmon can be many eV wide, and another zero could have counted. Its energy hasn't been tested against measurement."], "structure": {"cell": {"a": 4.377, "c": 10.642}, "sites": [["La", "2g", 0, 0.5, 0.2572], ["Pt", "1a", 0, 0, 0], ["Pt", "2g", 0, 0.5, 0.6228], ["Al", "1c", 0.5, 0.5, 0.5], ["Al", "1d", 0, 0, 0.5], ["Al", "2g", 0, 0.5, 0.8531], ["Sn", "1b", 0.5, 0.5, 0]], "relaxed_in": "r²SCAN", "starting_structure": "a calculated one from the Alexandria database"}, "values": {"unscreened_plasma_energy_of_free_electrons_eV": 3.98, "least_unscreened_plasma_energy_over_polarisations_eV": 2.21, "polarisation_of_plasmon_and_onset": "across c", "lowest_plasmon_eV": 14.51, "interband_onset_eV": null, "reflectance_percent": {"450 nm": 51, "550 nm": 48, "633 nm": 55, "650 nm": 56}, "permittivity_at_633_nm": {"ε1": -3.0, "ε2": 16}, "interband_ε2": {"0.5 eV": 63, "0.75 eV": 47, "1 eV": 33, "1.25 eV": 20, "1.5 eV": 17, "2 eV": 15, "3 eV": 10, "5 eV": 9.2}, "plasmonic_quality_−ε1/ε2_at_633_nm": 0.19, "colour_CIELAB": {"L*": 76, "a*": 4, "b*": 0, "C*": 4}, "sunlight_absorbed_by_an_opaque_piece_percent": 41, "daylight_through_a_10_nm_film_percent": 30, "width_of_hyperbolic_range_eV": 0.0, "absorption_of_a_small_sphere_in_water_um2_per_um3": {"400 to 700 nm": 19, "700 to 1350 nm": 6.1}, "mean_interband_ε2_from_800_to_2500_nm": 34}, "ground_state": {"method": "r²SCAN", "program": "dft", "energy_above_hull_meV_per_atom": 71, "magnetic_order": "none"}, "notes_on_the_results": {"notes": ["The free electrons' plasma energy is 3.98 eV (4.6 across c and 2.2 along c). The plasmon is given for light polarised across c, where the crystal conducts best. That polarisation's ε₁ first rises through zero at 2.21 eV, but with an ε₂ of 13 that is too damped to count as a plasmon. The lowest zero that is sharp, or has little loss, is the plasmon at 14.51 eV.", "For light polarised across c, the ε₂ of the transitions between bands is already over 1 at 0.3 eV, the lowest energy that is looked at, so no onset is given. A clear window, in which it stays under 1 just above the plasmon, is looked for only where the plasmon lies under 5 eV.", "The absorption of a small sphere of it in water has no strong, clear peak between 0.5 and 5 eV, but rises to 55 μm² per μm³ by 5 eV. The sphere's plasmon needs ε₁ near −3.5 and a small ε₂.", "From 2.84 eV to 3.34 eV, ε₁ is negative for one polarisation and positive for another, and that is the widest of several such stretches. But to count as hyperbolic it has to be larger in size than ε₂ in both, and no such range is 0.05 eV wide. Within that stretch it comes nearest at 3.15 eV, where ε is −1.3 + 9.0i across c and 1.5 + 11i along c."]}, "run_times": {"this_property": ["r²SCAN single point with independent-particle optics (10 atoms, 294 k-points, 147-point k-mesh for the optics, 152 bands, k·p interpolation between the k-points): 91 s on 4 vCPUs (AMD EPYC)."]}}